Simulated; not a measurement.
{"formula": "SrPtIn2", "space_group": "Cmcm", "property": "phonon spectrum", "method": {"name": "harmonic phonons by finite displacements in r²SCAN", "program": "The DFT code for the forces and phonopy 4.13 for the interpolation, with our own scripts for the force constants and sums", "known_error": "In our tests on crystals that r²SCAN makes metals without moments, the entropy at 298 K was typically 2% from the measured one and at worst 13% too low (13 crystals), the highest optical frequency at Γ, without any longitudinal shift, typically 4% and at worst 14% (14), and the zone's boundary wasn't tested."}, "notes": ["The force constants are from frozen waves at 12 distinct wavevectors, on a superlattice that is at least 15 Å across.", "The electrons are smeared by 0.15 eV, which weakens any anomaly that comes from the Fermi surface.", "The sums over the modes are given whether or not the crystal survives to each temperature, and leave out anharmonicity, thermal expansion and the electrons' part.", "The k-points can move a metal's low modes far: in our tests a denser mesh raised one by half in one metal, and made a large imaginary one real in another.", "An instability that the Fermi surface causes between the calculated wavevectors could be missed, as could a weak one to a uniform strain.", "The Debye temperature is that of a Debye spectrum with the same mean frequency, and can lie far from the usual one, which rests on the sound waves.", "The dispersion's lines are in the reciprocal axes of the conventional cell, and run from Γ up to the wave that doubles the primitive cell. A point with * is interpolated, which is least sure for the lowest branches, and can make a real mode imaginary.", "Wavevectors q are in the reciprocal axes of the conventional cell. After ≡ comes the shortest equivalent one.", "The values leave out spin–orbit coupling."], "structure": {"cell": {"a": 4.492, "b": 11.007, "c": 7.953}, "sites": [["Sr", "4c", 0, 0.0606, 0.25], ["Pt", "4c", 0, 0.7796, 0.25], ["In", "8f", 0, 0.3469, 0.0542]], "relaxed_in": "r²SCAN", "starting_structure": "a calculated one from the Materials Project"}, "values": {"has_imaginary_modes": false, "highest_frequency_cm-1": 165, "optical_frequencies_at_gamma_cm-1": [66, 66, 70, 81, 88, 95, 96, 98, 98, 98, 101, 121, 124, 130, 130, 130, 134, 140, 143, 145, 155], "frequencies_at_zone_boundary_cm-1": {"q = (0, 0, 1/2)": [35, 35, 47, 47, 68, 68, 86, 86, 90, 90, 97, 97, 108, 108, 117, 117, 118, 118, 136, 136, 147, 147, 155, 155], "q = (1, 0, 0) ≡ (0, 1, 0)": [42, 46, 54, 56, 59, 63, 78, 85, 86, 96, 98, 98, 102, 110, 112, 120, 120, 125, 129, 134, 141, 147, 149, 165], "q = (1/2, 1/2, 0)": [48, 54, 61, 65, 74, 78, 80, 84, 86, 87, 88, 96, 100, 102, 111, 119, 121, 126, 135, 145, 148, 153, 155, 161], "q = (1, 0, 1/2) ≡ (0, 1, 1/2)": [54, 54, 57, 57, 59, 59, 81, 81, 84, 84, 102, 102, 109, 109, 112, 112, 118, 118, 135, 135, 139, 139, 163, 163], "q = (1/2, 1/2, 1/2)": [57, 57, 67, 67, 69, 69, 78, 78, 87, 87, 95, 95, 99, 99, 115, 115, 131, 131, 137, 137, 151, 151, 156, 156]}, "dispersion_cm-1": {"(ζ, 0, 0)": {"ζ = 0": [0, 0, 0, 66, 66, 70, 81, 88, 95, 96, 98, 98, 98, 101, 121, 124, 130, 130, 130, 134, 140, 143, 145, 155], "ζ = 1/4*": [34, 44, 61, 68, 69, 70, 72, 84, 85, 87, 92, 98, 99, 101, 117, 118, 123, 130, 140, 141, 142, 151, 152, 154], "ζ = 1/2*": [55, 56, 59, 62, 74, 78, 81, 82, 83, 90, 90, 93, 99, 105, 109, 116, 121, 128, 135, 144, 149, 154, 156, 159], "ζ = 3/4*": [50, 53, 61, 63, 64, 69, 76, 87, 88, 92, 92, 95, 103, 104, 106, 113, 118, 135, 140, 142, 143, 144, 153, 164], "ζ = 1": [42, 46, 54, 56, 59, 63, 78, 85, 86, 96, 98, 98, 102, 110, 112, 120, 120, 125, 129, 134, 141, 147, 149, 165]}, "(0, ζ, 0)": {"ζ = 0": [0, 0, 0, 66, 66, 70, 81, 88, 95, 96, 98, 98, 98, 101, 121, 124, 130, 130, 130, 134, 140, 143, 145, 155], "ζ = 1/4*": [13, 14, 21, 65, 68, 68, 78, 87, 95, 95, 97, 98, 100, 102, 121, 124, 125, 129, 130, 138, 140, 144, 144, 156], "ζ = 1/2*": [26, 28, 41, 62, 63, 71, 71, 87, 90, 95, 96, 101, 101, 105, 118, 121, 123, 127, 131, 138, 141, 144, 146, 159], "ζ = 3/4*": [37, 40, 56, 57, 60, 64, 76, 87, 87, 95, 97, 99, 104, 108, 112, 121, 121, 125, 132, 133, 141, 147, 148, 163], "ζ = 1": [42, 46, 54, 56, 59, 63, 78, 85, 86, 96, 98, 98, 102, 110, 112, 120, 120, 125, 129, 134, 141, 147, 149, 165]}, "(0, 0, ζ)": {"ζ = 0": [0, 0, 0, 66, 66, 70, 81, 88, 95, 96, 98, 98, 98, 101, 121, 124, 130, 130, 130, 134, 140, 143, 145, 155], "ζ = 1/8*": [9, 13, 18, 62, 65, 74, 82, 88, 92, 96, 96, 99, 100, 102, 120, 122, 125, 130, 130, 137, 142, 142, 146, 155], "ζ = 1/4*": [19, 26, 33, 57, 61, 78, 80, 89, 92, 94, 95, 96, 103, 108, 113, 121, 123, 125, 130, 141, 142, 146, 150, 155], "ζ = 3/8*": [27, 37, 40, 55, 58, 76, 82, 88, 90, 93, 95, 96, 106, 108, 114, 118, 120, 122, 133, 139, 145, 148, 153, 155], "ζ = 1/2": [35, 35, 47, 47, 68, 68, 86, 86, 90, 90, 97, 97, 108, 108, 117, 117, 118, 118, 136, 136, 147, 147, 155, 155]}}, "density_of_states": {"bin_width_cm-1": 10, "percent_of_modes": [0, 0, 1, 2, 3, 7, 8, 8, 11, 11, 10, 8, 5, 9, 8, 9, 1]}, "mean_frequency_cm-1": 102, "mean_frequency_by_element_cm-1": {"Sr": 108, "Pt": 86, "In": 106}, "debye_temperature_of_the_mean_frequency_K": 195, "widest_gap_cm-1": 0, "zero_point_energy_meV_per_atom": 18.9, "vibrational_free_energy_meV_per_atom": {"50 K": 18, "100 K": 11, "200 K": -18, "298 K": -59, "600 K": -229, "1000 K": -514}, "vibrational_entropy_J_per_K_mol_atoms": {"50 K": 7.4, "100 K": 19.4, "200 K": 35.0, "298 K": 44.6, "600 K": 61.9, "1000 K": 74.6}, "isochoric_heat_capacity_J_per_K_mol_atoms": {"50 K": 13.1, "100 K": 20.7, "200 K": 23.8, "298 K": 24.4, "600 K": 24.8, "1000 K": 24.9}, "isochoric_specific_heat_at_298_K_J_per_g_K": 0.19, "mean_on_site_force_constant_N_per_m": {"Sr": 65, "Pt": 97, "In": 85}, "rms_displacement_along_one_axis_at_298_K_Å": {"Sr": 0.105, "Pt": 0.092, "In": 0.098}, "rms_displacement_along_one_axis_at_0_K_Å": {"Sr": 0.045, "Pt": 0.034, "In": 0.04}, "rms_displacement_by_axis_at_298_K_Å": {"Sr": {"a": 0.106, "b": 0.096, "c": 0.111}, "Pt": {"a": 0.089, "b": 0.096, "c": 0.09}, "In": {"a": 0.092, "b": 0.112, "c": 0.088}}}, "ground_state": {"method": "r²SCAN", "program": "dft", "energy_above_hull_meV_per_atom": 0, "magnetic_order": "none"}, "notes_on_the_results": {"notes": ["The zone's boundary is listed only where a wave doubles the cell. The softest mode there has 44% of its kinetic energy on In, 42% on Pt and 14% on Sr, and moves the atoms mostly along b.", "The spectrum has no gap wider than 6 cm⁻¹."]}, "run_times": {"this_property": ["r²SCAN single point (8 atoms, 576 k-points): 30 s on 4 vCPUs (AMD EPYC).", "r²SCAN single point, 64 runs: from 28 s (8 atoms, 576 k-points) to 4.8 min (48 atoms, 96 k-points) on 16 vCPUs (AMD EPYC), summing to 2.2 h.", "phonopy, phonon spectrum and thermal properties from given force constants (8 atoms): 1 s on 4 vCPUs (AMD EPYC).", "phonopy, phonon density of states from given force constants (8 atoms): 2 s on 4 vCPUs (AMD EPYC).", "phonopy, phonon dispersion from given force constants (8 atoms): 2 s on 4 vCPUs (AMD EPYC).", "Together these used 35 vCPU-hours."]}}